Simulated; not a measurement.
{"formula": "Ba2Au7Sb", "space_group": "P-4m2", "property": "relaxed structure and formation energy", "method": {"name": "r²SCAN", "program": "dft", "known_error": "On alloys and other crystals with few anions or none in our tests, it missed measured formation enthalpies by 0.05 eV per atom and volumes by 1.5% on average. Its competing phases and elements may have used any of our builds. Put on one zero, their energies agreed within 0.13 meV per atom in nine of ten, but about one magnetic run in fifty ended in another state."}, "notes": ["DFT took every step of the relaxation. No distortion of lower symmetry was looked for, except any that an order of spins or orbitals brings, so the crystal may be unstable against one.", "The values with spin–orbit coupling rest on a further run, with no atom moved. All the others leave it out.", "The hull is built from a list of measured and predicted phases of these elements, in the same method. Most of those were relaxed by a learned potential and then loosely by DFT, which in a few left the potential's cell as it was.", "In our tests the cohesive energies of 22 transition metals missed by 0.4 eV per atom on average, and a compound carries its elements' errors in proportion.", "The states at the Fermi level are averaged over about 0.1 eV.", "A label such as Au1 counts that element's sites, in the structure's order.", "The formation energy is relative to bcc Ba, fcc Au and rhombohedral Sb.", "Our list of phases has no other structure of this formula, so none was compared."], "caution": "Some of these results are doubtful; see the notes after them.", "structure": {"cell": {"a": 4.543, "c": 12.01}, "sites": [["Ba", "2g", 0, 0.5, 0.2386], ["Au", "1a", 0, 0, 0], ["Au", "1b", 0.5, 0.5, 0], ["Au", "1c", 0.5, 0.5, 0.5], ["Au", "2g", 0, 0.5, 0.6406], ["Au", "2g", 0, 0.5, 0.8634], ["Sb", "1d", 0, 0, 0.5]], "relaxed_in": "r²SCAN", "before_relaxation": {"source": "a calculated one from the Alexandria database", "space_group": "P-4m2", "cell": {"a": 4.569, "c": 12.249}, "sites": [["Ba", "2g", 0, 0.5, 0.2415], ["Au", "1a", 0, 0, 0], ["Au", "1b", 0.5, 0.5, 0], ["Au", "1c", 0.5, 0.5, 0.5], ["Au", "2g", 0, 0.5, 0.6408], ["Au", "2g", 0, 0.5, 0.8621], ["Sb", "1d", 0, 0, 0.5]]}}, "values": {"formation_energy_eV_per_atom": -0.531, "energy_above_hull_meV_per_atom": 85, "cohesive_energy_eV_per_atom": 3.59, "band_gap_eV": 0.0, "states_at_fermi_level_per_eV_per_atom": 0.3, "unenhanced_sommerfeld_coefficient_mJ_per_K2_per_mol_of_atoms": 0.7, "density_g_per_cm3": 11.89, "volume_Å3_per_atom": 24.79, "magnetic_order": "none", "formation_energy_with_spin_orbit_eV_per_atom": -0.523, "band_gap_with_spin_orbit_eV": 0.0, "states_at_fermi_level_with_spin_orbit_per_eV_per_atom": 0.31, "dimensions_of_bonding": 3, "is_polar": false, "nearest_neighbours_Å": {"Au–Au": 2.67, "Au–Sb": 2.83, "Ba–Au": 3.44}, "neighbours": {"Ba": "14 Au at 3.44 to 3.87 Å and 2 Sb at 3.87 Å", "Au1 and Au2": "8 Au (4 at 2.80 and 4 at 3.21 Å) and 4 Ba at 3.66 Å [distorted cuboctahedron]", "Au3": "4 Au at 2.83 Å, 4 Sb at 3.21 Å and 4 Ba at 3.87 Å [distorted cuboctahedron]", "Au4": "3 Au (1 at 2.67 and 2 at 2.83 Å), 2 Sb at 2.83 Å and 4 Ba at 3.52 Å", "Au5": "5 Au (1 at 2.67 and 4 at 2.80 Å) and 4 Ba at 3.44 Å", "Sb": "8 Au (4 at 2.83 and 4 at 3.21 Å) and 4 Ba at 3.87 Å [distorted cuboctahedron]"}, "lowest_mixture_of_other_formulas": [{"formula": "BaAu5", "space_group": "P6/mmm", "share_of_atoms": 0.429, "formation_energy_eV_per_atom": -0.486, "structure_is_from": "the Materials Project"}, {"formula": "BaAuSb", "space_group": "P6_3/mmc", "share_of_atoms": 0.3, "formation_energy_eV_per_atom": -1.077, "structure_is_from": "the Materials Project"}, {"formula": "Ba2Au17", "space_group": "R-3m", "share_of_atoms": 0.271, "formation_energy_eV_per_atom": -0.313, "structure_is_from": "Alexandria"}], "energy_above_that_mixture_meV_per_atom": 85, "lower_form_from_a_second_start": {"space_group": "P-4m2", "cell": {"a": 4.873, "c": 10.664}, "sites": [["Ba", "2g", 0, 0.5, 0.2359], ["Au", "1a", 0, 0, 0], ["Au", "1b", 0.5, 0.5, 0], ["Au", "1c", 0.5, 0.5, 0.5], ["Au", "2g", 0, 0.5, 0.618], ["Au", "2g", 0, 0.5, 0.8714], ["Sb", "1d", 0, 0, 0.5]]}}, "notes_on_the_results": {"notes": ["Started from a learned potential's guess instead, DFT relaxes the crystal into another form, with space group P-4m2 and 25.32 Å³ per atom, which is 3 meV per atom lower.", "Neighbours in that form: Ba has 15 Au at 3.50 to 3.89 Å and 2 Sb at 3.72 Å. Au1 and Au2 have 4 Au at 2.80 Å and 4 Ba at 3.50 Å [4 more Au at 3.45 Å]. Au3 has 4 Au at 2.74 Å, 4 Sb at 3.45 Å and 4 Ba at 3.72 Å. Au4 has 3 Au (1 at 2.70 and 2 at 2.74 Å), 2 Sb at 2.74 Å and 4 Ba at 3.78 Å. Au5 has 5 Au (1 at 2.70 and 4 at 2.80 Å) and 4 Ba at 3.63 Å. Sb has 4 Au at 2.74 Å and 4 Ba at 3.72 Å [4 more Au at 3.45 Å].", "The other values and the later notes are of the crystal, and not of that form.", "No lower state came from starting with parallel spins.", "Its electrons could fill whole bands, but these overlap the next by at least 1.86 eV."]}, "run_times": {"relaxation_and_ground_state": ["The learned potential PET-MAD, first guess at the structure, which DFT may not use (10 atoms): 10 s on 4 vCPUs (AMD EPYC).", "r²SCAN single point, 10 runs (10 atoms): from 14 s (128 k-points, light settings) to 39 s (384 k-points) on 4 vCPUs (Intel Xeon), summing to 4.0 min.", "r²SCAN relaxation, 3 runs (10 atoms): from 17 s (72 k-points, 5 steps) to 50 s (144 k-points, 7 steps) on 4 vCPUs, summing to 1.7 min.", "r²SCAN single point with band energies (10 atoms, 196 k-points, bands at 93 k-points): 27 s on 16 vCPUs (Intel Xeon).", "r²SCAN single point with density of states (10 atoms, 147 k-points, 1,176-point k-mesh for the density of states): 16 s on 16 vCPUs (AMD EPYC).", "r²SCAN+SOC single point with density of states (10 atoms, 147 k-points, 1,176-point k-mesh for the density of states): 53 s on 16 vCPUs (AMD EPYC).", "Together these used 49 vCPU-minutes."]}}